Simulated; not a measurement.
{"subject": "Diffusion of Cu as an interstitial, at charge +1, along the Σ9 (221)[1-10] symmetric tilt boundary of Si (diamond)", "series": ["Interstitials diffusing along the Σ9 (221)[1-10] symmetric tilt boundary of Si (diamond), in which the moving element or its charge changes", "Diffusion of Cu as an interstitial, at charge +1, along grain boundaries of Si (diamond), in which the boundary changes"], "method": "Plane-wave PAW r²SCAN, at a cutoff of 450 eV, with no spin–orbit coupling, zero-point energy, tunnelling or entropy. The periodic cell has 204 sites and one defect, 11.5 Å from its images. Its size is fixed, as are the atoms at its second boundary, 15.5 Å away. The perfect crystal's cell has 216 sites, and meshes that are about as dense. A learned potential proposed the defect's forms and the hops between them, some of several atoms at once, within about 4.5 Å of the boundary. An optimiser of ours then relaxed on r²SCAN's forces the forms that might be lowest, and the forms and saddles of the lowest routes, aiming at 0.03 eV/Å, on 4 k-points and with a Gaussian smearing of 0.01 eV. Those runs had no spin. Hops in which atoms pass from site to site in a ring round the cell were left out. Each relaxed hop was traced from end to end, in steps that move no atom by more than about 0.7 Å, so a short one may have no points but its ends and its top. No frequencies were calculated. Each energy is a single point on 4 k-points, with a search for lower electronic states, extrapolated from a smearing of 0.01 eV. In the hybrids that search is the program's lighter one. The other methods are such single points on r²SCAN's deciding structures, on 4 k-points, scaled to their own volume of Si: HSE06 (360 eV, lengths × 0.999), DD-PBE0 (360 eV, lengths × 1.0024) and PBEsol (360 eV, lengths × 0.9978). Lengths, charges and moments are r²SCAN's. DD-PBE0 is a dielectric-dependent hybrid, whose share of exact exchange, 0.085, is one over r²SCAN's electronic permittivity of the host. The cell's charge is fixed, on a uniform background, with no correction for its images. Levels are means over the k-points, counted from the perfect crystal's valence edge. One with little share near the defect is the host's. The cell's charge bends the bands, and so shifts them by tenths of an eV or more. A route is a chain of hops that carries Cu on without end, at least partly along the named direction, and its migration barrier is its highest point over that defect's lowest form. Each migration barrier counts from the lowest state in its own cell, so where the boundary binds the mover it can have a higher one than the crystal and still carry more.", "known_errors": "In random cases with a gap, a second search, twice as hard and on another potential, changed the easiest direction's value by 0.14 eV on average (10% of the mean value), and by over 0.1 eV in 2 of 12, and the other direction's by 0.05 eV on average (3% of the mean value), and by over 0.1 eV in 1 of 10. In tests, mostly of metals' grain boundaries, a new search in a cell of about twice the area changed the easiest direction's value by 0.15 eV on average (8% of the mean value), and by over 0.1 eV in 7 of 12, and the other direction's by 0.13 eV on average (6% of the mean value), and by over 0.1 eV in 3 of 11. One ordered boundary or interface at 0 K isn't a real one, which is more disordered and has many routes.", "lab_check": "Too few measurements could be compared to pass or fail our migration barriers in semiconductors. The mean error of r²SCAN was 1.39 eV for 5 activation energies of guests in polycrystalline Si, two of them of one guest (51% of their size, with 4 of ours too low). A dopant's measured one includes the cost of forming the defect that carries it, which a migration barrier doesn't. Counted instead from the dopant on its site, as we did only afterwards, As's two values are 30 and 33% too low.", "clean_boundary": {"method": "r²SCAN", "crystal": "diamond", "sigma": 9, "disorientation_deg": 38.94, "energy_J_m2": 0.226, "excess_volume_A": 0.08, "roomiest_hole_radius_A": 2.63, "roomiest_hole_radius_in_the_bulk_A": 2.36, "repeat_in_coincidence_cells": 1, "found_by": "A search of 747 trials on interatomic potentials, ranked by the learned PET-MAD, varied the grains' slide, the boundary's number of atoms and its repeat, at the crystal's composition. r²SCAN relaxed the lowest candidates, and this is the lowest of those that ended soundly, or the simplest that ties with it."}, "gap_of_the_perfect_crystal_eV": {"r²SCAN": 0.77, "HSE06": 1.14, "DD-PBE0": 0.99, "PBEsol": 0.47}, "in_the_perfect_crystal": [{"defect": "Cu as an interstitial", "searched": {"PET-MAD": {"starts": 59, "forms": 4, "paths": 26}, "r²SCAN": {"forms": 2, "paths": 1}}, "forms": [{"form": "A", "Cu": {"neighbours_A": {"Si": [2.43, 2.43, 2.43, 2.43, 2.74, 2.74, 2.74, 2.74, 2.74, 2.74]}, "next_atom_beyond_those_A": 4.52, "Voronoi_volume_A3": 15.2, "Bader_charge_e": 0.21}, "levels": {"r²SCAN": {"highest_filled": {"eV": -0.16, "share_near_the_defect": 0.04}, "lowest_empty": {"eV": 0.75, "share_near_the_defect": 0.26}}, "HSE06": {"highest_filled": {"eV": -0.16, "share_near_the_defect": 0.04}, "lowest_empty": {"eV": 1.17, "share_near_the_defect": 0.23}}}, "over_the_lowest_form_eV": {"r²SCAN": 0.0}}], "main_hops": [{"hop": 1, "between_forms": ["A", "A"], "atoms_that_move_A": [["Cu", 2.36]], "Cu_at_the_top": {"neighbours_A": {"Si": [2.35, 2.35, 2.35, 2.36, 2.36, 2.36]}, "next_atom_beyond_those_A": 3.51, "Voronoi_volume_A3": 15.9, "Bader_charge_e": -0.02}, "levels": {"r²SCAN": {"highest_filled": {"eV": -0.15, "share_near_the_defect": 0.07}, "lowest_empty": {"eV": 0.88, "share_near_the_defect": 0.19}}, "HSE06": {"highest_filled": {"eV": -0.15, "share_near_the_defect": 0.07}, "lowest_empty": {"eV": 1.25, "share_near_the_defect": 0.18}}}, "top_over_its_two_ends_eV": {"r²SCAN": [0.07, 0.07]}, "top_over_the_lowest_form_eV": {"r²SCAN": 0.07}}], "lowest_route_in_any_direction": {"hops_in_a_repeat": 2, "repeat_A": 3.85, "highest_hop": 1, "migration_barrier_eV": {"r²SCAN": 0.07, "HSE06": 0.15, "DD-PBE0": 0.12, "PBEsol": 0.13}}}], "at_the_boundary": [{"defect": "Cu as an interstitial", "searched": {"PET-MAD": {"starts": 113, "forms": 25, "paths": 200}, "r²SCAN": {"forms": 12, "paths": 5, "further_tops_looked_at": 11}}, "forms": [{"form": "A", "Cu": {"height_A": 0.68, "neighbours_A": {"Si": [2.43, 2.48, 2.53, 2.55, 2.55, 2.79, 2.97]}, "next_atom_beyond_those_A": 3.41, "Voronoi_volume_A3": 19.4}, "levels": {"r²SCAN": {"highest_filled": {"eV": -0.26, "share_near_the_defect": 0.01}, "lowest_empty": {"eV": 0.85, "share_near_the_defect": 0.29}}, "HSE06": {"highest_filled": {"eV": -0.25, "share_near_the_defect": 0.01}, "lowest_empty": {"eV": 1.24, "share_near_the_defect": 0.25}}}, "over_the_lowest_form_eV": {"r²SCAN": 0.0}}, {"form": "B", "Cu": {"height_A": 0.6, "neighbours_A": {"Si": [2.31, 2.31, 2.31, 2.4, 2.41, 2.41]}, "next_atom_beyond_those_A": 3.4, "Voronoi_volume_A3": 17.4}, "levels": {"r²SCAN": {"highest_filled": {"eV": -0.26, "share_near_the_defect": 0.01}, "lowest_empty": {"eV": 0.83, "share_near_the_defect": 0.24}}}, "over_the_lowest_form_eV": {"r²SCAN": 0.25}}, {"form": "C", "Cu": {"height_A": 2.52, "neighbours_A": {"Si": [2.41, 2.43, 2.43, 2.45, 2.71, 2.71, 2.74, 2.74, 2.75, 2.8]}, "next_atom_beyond_those_A": 4.51, "Voronoi_volume_A3": 15.2}, "levels": {"r²SCAN": {"highest_filled": {"eV": -0.24, "share_near_the_defect": 0.01}, "lowest_empty": {"eV": 0.82, "share_near_the_defect": 0.32}}}, "over_the_lowest_form_eV": {"r²SCAN": 0.29}}], "main_hops": [{"hop": 1, "between_forms": ["A", "A"], "atoms_that_move_A": [["Cu", 1.43]], "Cu_at_the_top": {"height_A": 0.57, "neighbours_A": {"Si": [2.4, 2.43, 2.49, 2.75, 2.77, 2.8, 2.87, 2.9]}, "next_atom_beyond_those_A": 3.35, "Voronoi_volume_A3": 19.1}, "levels": {"r²SCAN": {"highest_filled": {"eV": -0.26, "share_near_the_defect": 0.01}, "lowest_empty": {"eV": 0.77, "share_near_the_defect": 0.37}}}, "top_over_its_two_ends_eV": {"r²SCAN": [0.07, 0.07]}, "top_over_the_lowest_form_eV": {"r²SCAN": 0.07}}, {"hop": 2, "between_forms": ["A", "A"], "atoms_that_move_A": [["Cu", 2.42]], "Cu_at_the_top": {"height_A": 1.21, "neighbours_A": {"Si": [2.44, 2.45, 2.61, 2.68, 2.68, 2.9, 2.9]}, "next_atom_beyond_those_A": 3.23, "Voronoi_volume_A3": 19.2}, "levels": {"r²SCAN": {"highest_filled": {"eV": -0.24, "share_near_the_defect": 0.01}, "lowest_empty": {"eV": 0.63, "share_near_the_defect": 0.41}}, "HSE06": {"highest_filled": {"eV": -0.24, "share_near_the_defect": 0.01}, "lowest_empty": {"eV": 1.03, "share_near_the_defect": 0.4}}}, "top_over_its_two_ends_eV": {"r²SCAN": [0.23, 0.23]}, "top_over_the_lowest_form_eV": {"r²SCAN": 0.23}}, {"hop": 3, "between_forms": ["A", "C"], "atoms_that_move_A": [["Cu", 3.42]], "Cu_at_the_top": {"height_A": 2.17, "neighbours_A": {"Si": [2.35, 2.35, 2.36, 2.48, 2.48, 2.52]}, "next_atom_beyond_those_A": 2.87, "Voronoi_volume_A3": 15.7}, "levels": {"r²SCAN": {"highest_filled": {"eV": -0.25, "share_near_the_defect": 0.01}, "lowest_empty": {"eV": 0.86, "share_near_the_defect": 0.33}}}, "top_over_its_two_ends_eV": {"r²SCAN": [0.33, 0.04]}, "top_over_the_lowest_form_eV": {"r²SCAN": 0.33}}, {"hop": 4, "between_forms": ["A", "B"], "atoms_that_move_A": [["Cu", 2.13]], "Cu_at_the_top": {"height_A": 0.41, "neighbours_A": {"Si": [2.4, 2.47, 2.58, 2.68, 2.81, 2.83, 2.95, 3.0, 3.01]}, "next_atom_beyond_those_A": 3.26, "Voronoi_volume_A3": 18.6}, "levels": {"r²SCAN": {"highest_filled": {"eV": -0.26, "share_near_the_defect": 0.01}, "lowest_empty": {"eV": 0.62, "share_near_the_defect": 0.4}}, "HSE06": {"highest_filled": {"eV": -0.25, "share_near_the_defect": 0.01}, "lowest_empty": {"eV": 1.02, "share_near_the_defect": 0.39}}}, "top_over_its_two_ends_eV": {"r²SCAN": [0.35, 0.1]}, "top_over_the_lowest_form_eV": {"r²SCAN": 0.35}}, {"hop": 5, "between_forms": ["C", "B"], "atoms_that_move_A": [["Cu", 3.25]], "Cu_at_the_top": {"height_A": 2.29, "neighbours_A": {"Si": [2.33, 2.34, 2.34, 2.36, 2.37, 2.39]}, "next_atom_beyond_those_A": 3.47, "Voronoi_volume_A3": 15.9}, "levels": {"r²SCAN": {"highest_filled": {"eV": -0.25, "share_near_the_defect": 0.01}, "lowest_empty": {"eV": 0.94, "share_near_the_defect": 0.28}}, "HSE06": {"highest_filled": {"eV": -0.24, "share_near_the_defect": 0.01}, "lowest_empty": {"eV": 1.31, "share_near_the_defect": 0.27}}}, "top_over_its_two_ends_eV": {"r²SCAN": [0.09, 0.13]}, "top_over_the_lowest_form_eV": {"r²SCAN": 0.38}}], "lowest_route_along_[1-10]": {"hops_in_a_repeat": 2, "repeat_A": {"[1-10]": 3.85, "[11-4]": 0.0}, "highest_hop": 2, "migration_barrier_eV": {"r²SCAN": 0.23, "HSE06": 0.19, "DD-PBE0": 0.2, "PBEsol": 0.18}}, "lowest_route_along_[11-4]": {"hops_in_a_repeat": 6, "repeat_A": {"[1-10]": 7.7, "[11-4]": 11.55}, "highest_hop": 5, "migration_barrier_eV": {"r²SCAN": 0.38, "HSE06": 0.52, "DD-PBE0": 0.44, "PBEsol": 0.38}}}], "result": {"in the perfect crystal": {"migration_barrier_eV": {"r²SCAN": 0.07, "HSE06": 0.15, "DD-PBE0": 0.12, "PBEsol": 0.13}}, "along [1-10]": {"migration_barrier_eV": {"r²SCAN": 0.23, "HSE06": 0.19, "DD-PBE0": 0.2, "PBEsol": 0.18}}, "along [11-4]": {"migration_barrier_eV": {"r²SCAN": 0.38, "HSE06": 0.52, "DD-PBE0": 0.44, "PBEsol": 0.38}}, "easiest_direction_less_the_perfect_crystal_eV": {"r²SCAN": 0.16, "HSE06": 0.04, "DD-PBE0": 0.08, "PBEsol": 0.05}, "agreement": "In r²SCAN and DD-PBE0 the migration barrier is higher along the boundary. In HSE06 and PBEsol the difference is within 0.05 eV of zero. They span 0.12 eV, or 75% of the largest. A charged cell gives no segregation energy, so this doesn't say whether the boundary carries more or less than the crystal. A barrier can be higher only because the defect is bound.", "log10_rates": {"about": "The common logarithm of (kT/h) exp(−E/kT), per second, with that migration barrier as E. The prefactor is assumed, and entropies and correlation are left out, so it may be off by a few powers of ten. It's for a defect that is already there.", "at_400_C": {"easiest direction": {"r²SCAN": 11.4, "HSE06": 11.7, "DD-PBE0": 11.6, "PBEsol": 11.8, "spread": 0.4}, "perfect crystal": {"r²SCAN": 12.6, "HSE06": 12.0, "DD-PBE0": 12.2, "PBEsol": 12.2, "spread": 0.6}}, "at_1000_C": {"easiest direction": {"r²SCAN": 12.5, "HSE06": 12.7, "DD-PBE0": 12.6, "PBEsol": 12.7, "spread": 0.2}, "perfect crystal": {"r²SCAN": 13.1, "HSE06": 12.8, "DD-PBE0": 12.9, "PBEsol": 12.9, "spread": 0.3}}}}, "structures": {"of": "Cu as an interstitial, at the boundary, relaxed in r²SCAN", "cell_A": [[11.549, 0.0, 0.0], [0.0, 11.549, 0.0], [0.0, 0.0, 31.0026]], "boundary_at_z_A": 15.5, "symbols": "Si Si Si Si Si Si Si Si Si Si Si Si Si Si Si Si Si Si Si Si Si Si Si Si Si Si Si Si Si Si Si Si Si Si Si Si Si Si Si Si Si Si Si Si Si Si Si Si Si Si Si Si Si Si Si Si Si Si Si Si Si Si Si Si Si Si Si Si Si Si Si Si Si Si Si Si Si Si Si Si Si Si Si Si Si Si Si Si Si Si Si Si Si Si Si Si Si Si Si Si Si Si Si Si Si Si Si Si Si Si Si Si Si Si Si Si Si Si Si Si Si Si Si Si Si Si Si Si Si Si Si Si Si Si Si Si Si Si Si Si Si Si Si Si Si Si Si Si Si Si Si Si Si Si Si Si Si Si Si Si Si Si Si Si Si Si Si Si Si Si Si Si Si Si Si Si Si Si Si Si Si Si Si Si Si Si Si Si Si Si Si Si Si Si Si Si Si Si Si Si Si Si Si Si Cu", "lowest_form_A": [[2.89, 6.93, 0.26], [0.96, 5.62, 0.68], [0.96, 10.05, 1.24], [2.89, 8.79, 1.65], [2.89, 3.01, 29.35], [0.96, 4.27, 29.76], [0.96, 11.39, 30.32], [2.89, 1.16, 30.74], [6.74, 6.93, 0.26], [4.81, 5.62, 0.68], [4.81, 10.05, 1.24], [6.74, 8.79, 1.65], [6.74, 3.01, 29.35], [4.81, 4.27, 29.76], [4.81, 11.39, 30.32], [6.74, 1.16, 30.74], [10.59, 6.93, 0.26], [8.66, 5.62, 0.68], [8.66, 10.05, 1.24], [10.59, 8.79, 1.65], [10.59, 3.01, 29.35], [8.66, 4.27, 29.76], [8.66, 11.39, 30.32], [10.59, 1.16, 30.74], [2.89, 1.53, 2.1], [0.96, 0.33, 2.7], [0.96, 4.83, 2.9], [2.89, 3.54, 3.33], [2.89, 8.04, 3.89], [0.96, 6.74, 4.31], [0.96, 11.21, 4.92], [2.89, 9.93, 5.3], [2.89, 2.88, 5.63], [0.96, 1.63, 6.19], [0.96, 6.08, 6.58], [2.88, 4.79, 7.01], [2.89, 9.29, 7.54], [0.96, 8.02, 7.94], [0.96, 0.98, 8.47], [2.89, 11.23, 8.9], [2.88, 4.14, 9.29], [0.96, 2.88, 9.86], [0.96, 7.38, 10.19], [2.88, 6.1, 10.57], [2.89, 10.56, 11.16], [0.96, 9.27, 11.6], [0.96, 2.23, 12.16], [2.88, 0.92, 12.56], [2.86, 5.46, 12.79], [0.95, 4.23, 13.41], [0.97, 8.55, 13.85], [2.89, 7.28, 14.26], [2.92, 0.15, 14.8], [0.96, 10.42, 15.24], [0.96, 4.62, 15.76], [2.87, 5.94, 16.19], [2.89, 1.53, 16.79], [0.95, 2.78, 17.16], [0.97, 10.03, 17.6], [2.91, 11.2, 18.2], [2.89, 6.72, 18.42], [0.97, 8.02, 18.84], [0.96, 3.51, 19.41], [2.88, 4.82, 19.83], [2.89, 0.34, 20.42], [0.97, 1.61, 20.81], [0.96, 8.67, 21.14], [2.89, 9.92, 21.7], [2.89, 5.47, 22.1], [0.96, 6.76, 22.53], [0.97, 2.25, 23.06], [2.89, 3.53, 23.46], [2.89, 10.57, 23.98], [0.96, 0.32, 24.42], [0.96, 7.41, 24.81], [2.89, 8.66, 25.37], [2.89, 4.16, 25.7], [0.96, 5.44, 26.09], [0.96, 0.97, 26.69], [2.89, 2.27, 27.11], [2.89, 9.32, 27.67], [0.96, 10.61, 28.1], [0.96, 6.1, 28.31], [2.89, 7.31, 28.91], [6.74, 1.53, 2.1], [4.81, 0.33, 2.7], [4.81, 4.83, 2.9], [6.74, 3.54, 3.33], [6.74, 8.04, 3.89], [4.81, 6.74, 4.31], [4.81, 11.21, 4.92], [6.74, 9.93, 5.3], [6.74, 2.88, 5.63], [4.81, 1.63, 6.19], [4.81, 6.08, 6.58], [6.74, 4.79, 7.02], [6.74, 9.3, 7.55], [4.81, 8.01, 7.94], [4.81, 0.97, 8.46], [6.74, 11.23, 8.9], [6.74, 4.14, 9.29], [4.81, 2.89, 9.83], [4.81, 7.38, 10.19], [6.73, 6.09, 10.59], [6.74, 10.58, 11.18], [4.82, 9.27, 11.6], [4.82, 2.21, 12.14], [6.75, 0.93, 12.59], [6.76, 5.43, 12.82], [4.78, 4.25, 13.38], [4.82, 8.53, 13.84], [6.74, 7.27, 14.26], [6.75, 0.16, 14.82], [4.84, 10.37, 15.24], [4.8, 4.64, 15.81], [6.76, 5.93, 16.18], [6.75, 1.5, 16.75], [4.84, 2.78, 17.22], [4.84, 10.01, 17.59], [6.75, 11.22, 18.21], [6.74, 6.71, 18.41], [4.82, 8.01, 18.84], [4.82, 3.52, 19.46], [6.75, 4.82, 19.83], [6.74, 0.33, 20.43], [4.82, 1.61, 20.83], [4.82, 8.66, 21.14], [6.74, 9.92, 21.7], [6.74, 5.47, 22.1], [4.82, 6.76, 22.53], [4.82, 2.25, 23.07], [6.74, 3.53, 23.46], [6.74, 10.57, 23.98], [4.82, 0.31, 24.42], [4.81, 7.41, 24.81], [6.74, 8.66, 25.37], [6.74, 4.16, 25.7], [4.81, 5.44, 26.09], [4.81, 0.97, 26.7], [6.74, 2.27, 27.11], [6.74, 9.32, 27.68], [4.81, 10.61, 28.1], [4.81, 6.1, 28.31], [6.74, 7.31, 28.91], [10.59, 1.53, 2.1], [8.66, 0.33, 2.7], [8.66, 4.83, 2.9], [10.59, 3.54, 3.33], [10.59, 8.04, 3.89], [8.66, 6.74, 4.31], [8.66, 11.21, 4.92], [10.58, 9.93, 5.3], [10.59, 2.88, 5.63], [8.66, 1.63, 6.19], [8.66, 6.08, 6.58], [10.59, 4.79, 7.02], [10.58, 9.3, 7.55], [8.66, 8.01, 7.95], [8.66, 0.98, 8.47], [10.58, 11.23, 8.91], [10.58, 4.14, 9.3], [8.66, 2.88, 9.86], [8.65, 7.38, 10.2], [10.58, 6.1, 10.58], [10.59, 10.58, 11.18], [8.66, 9.27, 11.6], [8.67, 2.23, 12.16], [10.59, 0.93, 12.58], [10.59, 5.46, 12.8], [8.68, 4.23, 13.41], [8.66, 8.53, 13.84], [10.6, 7.28, 14.26], [10.58, 0.17, 14.81], [8.67, 10.39, 15.24], [8.68, 4.61, 15.76], [10.59, 5.94, 16.19], [10.59, 1.5, 16.75], [8.67, 2.77, 17.17], [8.67, 10.02, 17.6], [10.59, 11.23, 18.21], [10.59, 6.72, 18.41], [8.66, 8.01, 18.84], [8.67, 3.51, 19.41], [10.59, 4.82, 19.82], [10.59, 0.33, 20.43], [8.67, 1.62, 20.82], [8.66, 8.66, 21.14], [10.59, 9.92, 21.7], [10.59, 5.46, 22.1], [8.67, 6.76, 22.54], [8.67, 2.25, 23.06], [10.59, 3.53, 23.46], [10.59, 10.57, 23.98], [8.66, 0.32, 24.42], [8.66, 7.41, 24.82], [10.59, 8.66, 25.37], [10.59, 4.16, 25.7], [8.66, 5.44, 26.09], [8.66, 0.97, 26.69], [10.59, 2.27, 27.11], [10.59, 9.32, 27.68], [8.66, 10.61, 28.1], [8.66, 6.1, 28.31], [10.59, 7.31, 28.91], [4.1, 2.42, 14.82]], "top_of_the_easiest_route_A": [[2.89, 6.93, 0.26], [0.96, 5.62, 0.68], [0.96, 10.05, 1.24], [2.89, 8.79, 1.65], [2.89, 3.01, 29.35], [0.96, 4.27, 29.76], [0.96, 11.39, 30.32], [2.89, 1.16, 30.74], [6.74, 6.93, 0.26], [4.81, 5.62, 0.68], [4.81, 10.05, 1.24], [6.74, 8.79, 1.65], [6.74, 3.01, 29.35], [4.81, 4.27, 29.76], [4.81, 11.39, 30.32], [6.74, 1.16, 30.74], [10.59, 6.93, 0.26], [8.66, 5.62, 0.68], [8.66, 10.05, 1.24], [10.59, 8.79, 1.65], [10.59, 3.01, 29.35], [8.66, 4.27, 29.76], [8.66, 11.39, 30.32], [10.59, 1.16, 30.74], [2.89, 1.53, 2.1], [0.96, 0.33, 2.7], [0.96, 4.83, 2.9], [2.89, 3.54, 3.33], [2.89, 8.04, 3.89], [0.96, 6.74, 4.31], [0.96, 11.21, 4.92], [2.89, 9.93, 5.3], [2.89, 2.88, 5.63], [0.96, 1.63, 6.19], [0.96, 6.08, 6.58], [2.89, 4.79, 7.01], [2.89, 9.28, 7.54], [0.96, 8.01, 7.94], [0.96, 0.97, 8.47], [2.89, 11.22, 8.88], [2.89, 4.14, 9.29], [0.97, 2.88, 9.85], [0.96, 7.37, 10.19], [2.89, 6.1, 10.57], [2.89, 10.5, 11.13], [0.95, 9.26, 11.6], [0.97, 2.21, 12.14], [2.89, 0.87, 12.5], [2.89, 5.47, 12.8], [1.0, 4.22, 13.43], [0.96, 8.54, 13.85], [2.89, 7.28, 14.27], [2.89, 0.11, 14.78], [0.94, 10.4, 15.24], [0.97, 4.64, 15.8], [2.89, 5.95, 16.2], [2.89, 1.56, 16.72], [0.95, 2.78, 17.18], [0.96, 10.03, 17.6], [2.89, 11.24, 18.17], [2.89, 6.73, 18.43], [0.96, 8.02, 18.84], [0.96, 3.52, 19.42], [2.89, 4.82, 19.83], [2.89, 0.35, 20.4], [0.96, 1.62, 20.82], [0.96, 8.68, 21.14], [2.89, 9.93, 21.68], [2.89, 5.47, 22.1], [0.96, 6.77, 22.53], [0.96, 2.25, 23.06], [2.89, 3.54, 23.46], [2.89, 10.58, 23.97], [0.96, 0.32, 24.42], [0.96, 7.42, 24.81], [2.89, 8.67, 25.36], [2.89, 4.17, 25.7], [0.96, 5.45, 26.09], [0.96, 0.97, 26.69], [2.89, 2.27, 27.11], [2.89, 9.32, 27.67], [0.96, 10.61, 28.1], [0.96, 6.1, 28.31], [2.89, 7.31, 28.91], [6.74, 1.53, 2.1], [4.81, 0.33, 2.7], [4.81, 4.83, 2.9], [6.74, 3.54, 3.33], [6.74, 8.04, 3.89], [4.81, 6.74, 4.31], [4.81, 11.21, 4.92], [6.74, 9.93, 5.3], [6.74, 2.88, 5.63], [4.81, 1.63, 6.19], [4.82, 6.08, 6.58], [6.74, 4.78, 7.02], [6.74, 9.29, 7.55], [4.82, 8.01, 7.94], [4.82, 0.97, 8.47], [6.74, 11.22, 8.91], [6.74, 4.13, 9.3], [4.81, 2.89, 9.85], [4.82, 7.37, 10.19], [6.73, 6.08, 10.59], [6.74, 10.58, 11.18], [4.83, 9.26, 11.6], [4.81, 2.21, 12.15], [6.74, 0.93, 12.6], [6.74, 5.43, 12.82], [4.77, 4.22, 13.43], [4.81, 8.54, 13.85], [6.73, 7.27, 14.26], [6.75, 0.16, 14.82], [4.84, 10.4, 15.24], [4.81, 4.64, 15.8], [6.75, 5.94, 16.19], [6.74, 1.51, 16.75], [4.83, 2.78, 17.18], [4.82, 10.03, 17.6], [6.74, 11.23, 18.21], [6.74, 6.73, 18.42], [4.81, 8.02, 18.84], [4.82, 3.52, 19.42], [6.74, 4.82, 19.83], [6.74, 0.34, 20.43], [4.82, 1.62, 20.82], [4.81, 8.68, 21.14], [6.74, 9.93, 21.7], [6.74, 5.47, 22.1], [4.81, 6.77, 22.53], [4.81, 2.25, 23.06], [6.74, 3.54, 23.46], [6.74, 10.57, 23.98], [4.81, 0.32, 24.42], [4.81, 7.42, 24.81], [6.74, 8.67, 25.37], [6.74, 4.17, 25.7], [4.81, 5.45, 26.09], [4.81, 0.97, 26.69], [6.74, 2.27, 27.11], [6.74, 9.32, 27.68], [4.81, 10.61, 28.1], [4.81, 6.1, 28.31], [6.74, 7.31, 28.91], [10.59, 1.53, 2.1], [8.66, 0.33, 2.7], [8.66, 4.83, 2.9], [10.59, 3.54, 3.33], [10.59, 8.04, 3.89], [8.66, 6.74, 4.31], [8.66, 11.21, 4.92], [10.58, 9.93, 5.3], [10.59, 2.88, 5.63], [8.66, 1.63, 6.19], [8.66, 6.08, 6.58], [10.59, 4.78, 7.02], [10.58, 9.29, 7.55], [8.66, 8.0, 7.96], [8.66, 0.97, 8.47], [10.59, 11.22, 8.91], [10.58, 4.13, 9.3], [8.66, 2.87, 9.86], [8.66, 7.37, 10.21], [10.59, 6.08, 10.59], [10.59, 10.58, 11.18], [8.66, 9.27, 11.61], [8.66, 2.23, 12.16], [10.58, 0.93, 12.6], [10.59, 5.43, 12.82], [8.66, 4.22, 13.43], [8.66, 8.52, 13.84], [10.59, 7.27, 14.26], [10.57, 0.16, 14.82], [8.66, 10.38, 15.24], [8.66, 4.62, 15.78], [10.58, 5.94, 16.19], [10.58, 1.51, 16.75], [8.66, 2.77, 17.17], [8.66, 10.02, 17.6], [10.58, 11.23, 18.21], [10.59, 6.73, 18.42], [8.66, 8.02, 18.84], [8.66, 3.52, 19.41], [10.58, 4.82, 19.83], [10.59, 0.34, 20.43], [8.66, 1.62, 20.82], [8.66, 8.67, 21.15], [10.59, 9.93, 21.7], [10.59, 5.47, 22.1], [8.66, 6.77, 22.54], [8.66, 2.25, 23.06], [10.59, 3.54, 23.46], [10.59, 10.57, 23.98], [8.66, 0.32, 24.42], [8.66, 7.41, 24.82], [10.59, 8.67, 25.37], [10.59, 4.17, 25.7], [8.66, 5.45, 26.09], [8.66, 0.97, 26.7], [10.59, 2.27, 27.11], [10.59, 9.32, 27.68], [8.66, 10.61, 28.1], [8.66, 6.1, 28.31], [10.59, 7.31, 28.91], [2.89, 2.52, 14.29]]}, "run_times": ["search for forms and paths on the learned potential PET-MAD (205 atoms): 5,804 s on 16 vCPUs (AMD EPYC).", "r²SCAN relaxations of forms, paths and saddles in the DFT code, 49 runs (205 atoms): 18 to 120 s each on one H100.", "search for forms and paths on the learned potential PET-MAD, 8 runs (205 to 217 atoms): 2 to 2,367 s each on 8 vCPUs (AMD EPYC 9755).", "r²SCAN single point, with a search for lower electronic states, in the DFT code, 10 runs (205 to 217 atoms): 19 to 33 s each on one H100.", "HSE06 stresses of the perfect crystal, for its lattice, in the DFT code (2 atoms): 7 s on 16 vCPUs (AMD EPYC).", "HSE06 single point, with a search for lower electronic states, in the DFT code, 6 runs (205 to 217 atoms): 28 to 34 s each on one H100.", "r²SCAN electronic permittivity of the perfect crystal (2 atoms): 3 s on 16 vCPUs (AMD EPYC).", "DD-PBE0 stresses of the perfect crystal, for its lattice, in the DFT code (2 atoms): 12 s on 16 vCPUs (AMD EPYC).", "DD-PBE0 single point, with a search for lower electronic states, in the DFT code, 7 runs (205 to 217 atoms): 29 to 38 s each on one H100.", "PBEsol stresses of the perfect crystal, for its lattice, in the DFT code (2 atoms): 3 s on 16 vCPUs (AMD EPYC).", "PBEsol single point, with a search for lower electronic states, in the DFT code, in which at least one calculation stopped for want of memory, 4 runs: 694 to 880 s each on 8 vCPUs (AMD EPYC 9755).", "PBEsol single point, with a search for lower electronic states, in the DFT code, 7 runs (205 to 217 atoms): 13 to 24 s each on one H100.", "r²SCAN single point, with a search for lower electronic states, in the DFT code, 2 runs (204 to 216 atoms): 16 to 18 s each on one H200.", "HSE06 single point, with a search for lower electronic states, in the DFT code, 2 runs (204 to 216 atoms): 28 to 29 s each on one H200.", "DD-PBE0 single point, with a search for lower electronic states, in the DFT code (204 atoms): 34 s on one H200.", "PBEsol single point, with a search for lower electronic states, in the DFT code (204 atoms): 250 s on 8 vCPUs (AMD EPYC).", "r²SCAN band edges of the perfect crystal (2 atoms): 3 s on 16 vCPUs (AMD EPYC).", "HSE06 band edges of the perfect crystal (2 atoms): 5 s on 16 vCPUs (AMD EPYC).", "DD-PBE0 band edges of the perfect crystal (2 atoms): 5 s on 16 vCPUs (AMD EPYC).", "PBEsol band edges of the perfect crystal (2 atoms): 4 s on 16 vCPUs (AMD EPYC).", "r²SCAN relaxations of forms, paths and saddles in the DFT code, 13 runs (217 atoms): 212 to 2,163 s each on 8 vCPUs (AMD EPYC 9755)."]}